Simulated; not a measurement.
{"formula": "C10H8FNO2S", "space_group": "P-1", "property": "relaxed structure and formation energy", "method": {"name": "r²SCAN+rVV10", "program": "dft", "known_error": "On molecular and organic crystals with hydrogen in our tests, none with a Hubbard U, it put 14 formation energies 0.1 eV per atom below their measured enthalpies, and made volumes 5% too small, on average. Its competing phases and elements may have used any of our builds. Put on one zero, their energies agreed within 0.13 meV per atom in nine of ten, but about one magnetic run in fifty ended in another state."}, "notes": ["The hull is built from a list of measured and predicted phases of these elements, in the same method. Most of those were relaxed by a learned potential and then loosely by DFT, which in a few left the potential's cell as it was.", "The formation energy leaves out zero-point energy, which matters with so much hydrogen.", "The cohesive energy is relative to free atoms, and not to free molecules.", "An organic compound can lie far above the hull and still keep, since its bonds change only over high barriers.", "The groups are judged by their atoms' distances, and leave out bonds to metals.", "A label such as C1 counts that element's sites, in the structure's order.", "The formation energy is relative to graphite, H₂ molecules, O₂ molecules, N₂ molecules, orthorhombic S₈ and F₂ molecules.", "Our list of phases has no other structure of this formula, so none was compared.", "In a crystal of molecules, the gap in r²SCAN+rVV10 was typically 35 to 45% narrower than by G₀W₀ in our tests."], "values": {"formation_energy_eV_per_atom": -0.157, "energy_above_hull_meV_per_atom": 372, "cohesive_energy_eV_per_atom": 4.95, "band_gap_eV": 4.32, "gap_is_direct": false, "least_direct_gap_eV": 4.38, "density_g_per_cm3": 1.62, "volume_Å3_per_atom": 10.05, "magnetic_order": "none", "covalent_groups_of_non_metals_per_formula_unit": {"C10H8FNO2S": 1}, "dimensions_of_bonding": 0, "is_polar": false, "nearest_neighbours_Å": {"C–H": 1.08, "C–N": 1.16, "C–F": 1.36, "C–C": 1.39, "O–S": 1.44}, "neighbours": {"C1": "3 C (1 at 1.42 and 2 at 1.53 Å) and 1 S at 1.80 Å", "C2": "1 N at 1.16 Å and 1 C at 1.42 Å (N–C–C 177°)", "C3": "1 H at 1.08 Å, 1 F at 1.36 Å and 2 C at 1.47 and 1.53 Å", "C4": "2 H at 1.08 Å (117° apart) and 2 C at 1.47 and 1.53 Å (C–C–C 61°)", "C5, C6, C8, C9 and C10": "1 H at 1.08 Å and 2 C at 1.39 Å (C–C–C 118 to 120°)", "C7": "2 C at 1.39 Å (122° apart) and 1 S at 1.75 Å", "H1, H2, H3, H4, H5, H6, H7 and H8": "1 C at 1.08 Å", "O1 and O2": "1 S at 1.44 Å", "N": "1 C at 1.16 Å", "S": "2 O at 1.44 Å (120° apart) and 2 C at 1.75 and 1.80 Å", "F": "1 C at 1.36 Å"}, "lowest_mixture_of_other_formulas": [{"formula": "C", "share_of_atoms": 0.435}, {"formula": "H2O", "space_group": "R-3", "share_of_atoms": 0.261, "formation_energy_eV_per_atom": -1.067, "structure_is_from": "the Materials Project"}, {"formula": "NH4F", "space_group": "P-43m", "share_of_atoms": 0.261, "formation_energy_eV_per_atom": -0.962, "structure_is_from": "our own calculations"}, {"formula": "S", "share_of_atoms": 0.043}], "energy_above_that_mixture_meV_per_atom": 372}, "measured": ["Measured at 113 K: a = 7.257 Å, b = 8.458 Å, c = 8.591 Å, α = 73.31°, β = 82.59° and γ = 73.40° (Chem.Commun., 2013; COD 7109696). The relaxed volume is 4.4% smaller. In the measured cell, the relaxed fractional coordinates put every atom but H within 0.11 Å of its measured place, and every H within 0.26 Å. A measured place of H is often rough, above all where it was found with X-rays, which hardly see H and put it too near the atom that it is bonded to.", "Measured: volume 10.51 Å³/atom (113 K, diffraction)."], "structure": {"cell": {"a": 7.183, "b": 8.344, "c": 8.449, "alpha": 73.09, "beta": 81.44, "gamma": 72.94}, "sites": [["C", "2i", 0.0483, 0.2818, 0.355], ["C", "2i", 0.0741, 0.1748, 0.5193], ["C", "2i", 0.0928, 0.5374, 0.6699], ["C", "2i", 0.1464, 0.6702, 0.7221], ["C", "2i", 0.242, 0.0392, 0.0494], ["C", "2i", 0.2718, 0.8749, 0.0272], ["C", "2i", 0.3093, 0.054, 0.1891], ["C", "2i", 0.3637, 0.7286, 0.145], ["C", "2i", 0.4038, 0.909, 0.3077], ["C", "2i", 0.429, 0.7457, 0.2849], ["H", "2i", 0.0483, 0.4302, 0.7588], ["H", "2i", 0.1373, 0.6553, 0.8543], ["H", "2i", 0.1715, 0.1535, 0.9576], ["H", "2i", 0.2245, 0.8646, 0.9157], ["H", "2i", 0.257, 0.7295, 0.648], ["H", "2i", 0.3868, 0.6005, 0.1273], ["H", "2i", 0.4583, 0.9231, 0.4143], ["H", "2i", 0.5009, 0.6318, 0.3764], ["O", "2i", 0.2165, 0.3919, 0.0679], ["O", "2i", 0.4224, 0.2624, 0.3109], ["N", "2i", 0.1028, 0.0885, 0.6524], ["S", "2i", 0.2682, 0.2606, 0.2205], ["F", "2i", 0.1841, 0.4966, 0.5283]], "relaxed_in": "r²SCAN+rVV10", "before_relaxation": {"source": "a measured one from the Crystallography Open Database", "space_group": "P-1", "cell": {"a": 7.257, "b": 8.458, "c": 8.591, "alpha": 73.31, "beta": 82.59, "gamma": 73.4}, "sites": [["C", "2i", 0.0515, 0.2829, 0.3511], ["C", "2i", 0.0745, 0.1764, 0.5154], ["C", "2i", 0.0894, 0.5399, 0.6752], ["C", "2i", 0.1407, 0.6715, 0.7285], ["C", "2i", 0.2424, 0.0472, 0.0511], ["C", "2i", 0.271, 0.8867, 0.0274], ["C", "2i", 0.3076, 0.0598, 0.1912], ["C", "2i", 0.3612, 0.7416, 0.1431], ["C", "2i", 0.4003, 0.9159, 0.3078], ["C", "2i", 0.4249, 0.7563, 0.2828], ["H", "2i", 0.0526, 0.4449, 0.7619], ["H", "2i", 0.1366, 0.659, 0.847], ["H", "2i", 0.1794, 0.1468, 0.9731], ["H", "2i", 0.2289, 0.8756, 0.9317], ["H", "2i", 0.244, 0.7211, 0.6647], ["H", "2i", 0.3794, 0.6317, 0.1266], ["H", "2i", 0.4456, 0.927, 0.4021], ["H", "2i", 0.4856, 0.6563, 0.3616], ["O", "2i", 0.2208, 0.3925, 0.075], ["O", "2i", 0.4192, 0.2618, 0.3178], ["N", "2i", 0.0982, 0.0923, 0.6452], ["S", "2i", 0.2679, 0.2624, 0.2247], ["F", "2i", 0.1817, 0.5014, 0.5371]]}}, "notes_on_the_results": {"notes": ["DFT reaches this structure both by itself and after a learned potential has taken the relaxation's first steps. No distortion of lower symmetry was looked for, except any that an order of spins or orbitals brings, so the crystal may be unstable against one.", "The strongest bonds, judged by their lengths, form separate C₁₀H₈O₂NSF groups, and the shortest contact between those is H–H at 2.23 Å. Between atoms other than H it is F–F at 2.74 Å.", "The NH₄F in the mixture lies 11 meV per atom below a measured form, which is in space group P6_3mc (COD 2107259).", "No moments survive from a start with parallel spins.", "The band gap is indirect, from the zone-boundary point k = (0.5, 0.5, 0) to the zone-boundary point k = (0, 0.5, 0). The least direct gap lies at a point near k = (0.24, 0.56, −0.01). Here k is in the reciprocal axes of the conventional cell."]}, "run_times": {"relaxation_and_ground_state": ["The learned potential PET-MAD, first guess at the structure, which DFT may not use (46 atoms): 31 s on 4 vCPUs (AMD EPYC).", "r²SCAN+rVV10 single point, 2 runs (46 atoms, spin-polarised): 8 s (24 k-points) and 12 s (18 k-points) on 16 vCPUs (AMD EPYC).", "r²SCAN+rVV10 relaxation, 3 runs (46 atoms): from 17 s (12 k-points, 11 steps) to 22 s (96 k-points, 2 steps) on 16 vCPUs (AMD EPYC), summing to 57 s.", "r²SCAN+rVV10 single point with band energies, 2 runs (46 atoms, 24 k-points): 11 s (bands at 45 k-points) and 14 s (bands at 93 k-points) on 16 vCPUs (AMD EPYC).", "Together these used 29 vCPU-minutes."]}}